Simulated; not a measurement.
{"material": "amorphous Lu₀.₉Al₀.₁O₁.₅ on monolayer MoS₂", "family": "amorphous insulators on monolayer channels", "design": {"channel": "MoS2", "host": "Lu", "guest": "Al", "share": 0.1, "nitrogen": 0}, "what": "one periodic stack of amorphous Lu₀.₉Al₀.₁O₁.₅ and monolayer MoS₂, with two interfaces", "formula": "Al4Lu40Mo12H8O70S24", "method": "A stack is periodic, with one perfect trigonal prismatic sheet of 12 formula units between the two faces of a film of the insulator. The film was melted and quenched alone by the learned potential PET-MAD, with every mass set to 25 u, and four hydrogens on each face, which extra anions balance (two H₂O in an oxide). Restraints kept it within 21 Å, the anions apart, and each hydrogen on an anion near its face. That potential, with D3's dispersion, laid the sheet on the film and set the stack's height. Then r²SCAN+rVV10 relaxed its atoms for up to about eight steps at Γ, and r²SCAN at one other k-point lined up the sheet and the film's middle by the potentials at their atoms. The insulator's edges are medians over 6 cells of the glass alone, which PET-MAD quenched and r²SCAN relaxed. They are from PBE0 with 1/ε∞ of exact exchange, in one snapshot of PET-MAD's zero-point and 300 K vibrations. The sheet is cut from the 2H crystal, as r²SCAN+rVV10 relaxes that. Its edges are the free sheet's in HSE06, each moved as spin–orbit coupling moves r²SCAN's. The code is our DFT code, but for the crystal, the spin–orbit shifts and the glass's ε∞, which are VASP's.", "check_against_measurements": {"summary": "This method failed its check, against 20 barriers for holes by photoemission on MoS₂ and WS₂ of one or more layers. A change of insulator was 1.31 eV off (root mean square), where 0.5 was allowed and predicting no change gives 1.28. The values were 1.0 eV off, and the worst, one each of TiO₂ and ZnO, 2.5 eV. Three changes of channel on silica were 0.95 eV off, against 0.57. Six conduction edges by internal photoemission were from 0.4 eV too low to 1.4 eV too high. These figures are from before hydrogen was tethered to the anions in the melt. The channel's gap, which the barrier for electrons subtracts, is unchecked, as are the density, the permittivity and the bonds.", "properties": {}}, "caveats": ["The barriers rest on the dipoles of the film's faces, which the potential and the assumed amount of hydrogen set, and the standard errors leave that out. The potential feels no long-range field, and nothing keeps a film unpolarised. So a stack's barriers are for the film's middle, between faces whose own can differ by 2 eV. An insulator that is grown on a sheet may meet it quite differently, and its screening of the sheet's gap isn't included.", "A stack has a gap if r²SCAN gives it over 0.3 eV at its one k-point. The others are averaged in, and the mean is unsound if they are the majority.", "By our own rule, a cell is partly crystallised if its cations' strongest Bragg peak is over half a perfect crystal's. Glassy ones have 0.15 to 0.4 of it, and some lie between.", "The hybrid's gaps of these glasses can miss those of real films by about 2 eV either way. Silica's is 9.9 eV against a measured 8.9 (Afanas'ev and Stesmans, 2000).", "The quick quench leaves defects in some films, such as molecules of water, or silicon with under four anions."], "this_stack": {"electron_barrier_ev": 2.955, "hole_barrier_ev": 0.679, "r2scan_gap_at_one_k_point_ev": 1.385}, "mean_of_all_stacks": {"electron_barrier_ev": 3.189, "hole_barrier_ev": 0.446, "percent_with_a_gap": 100.0}, "partly_crystallised": false, "strongest_bragg_peak_of_the_cations": 0.307, "closest_pair_across_without_hydrogen": {"atoms": "S–O", "angstrom": 2.86}, "hydrogens_on_no_anion": 0, "oxygens_with_two_or_more_hydrogens": 0, "quench_ps": 15.3, "structure_from_learned_potential": {"lattice_angstrom": [[11.0, 0.0, 0.0], [-5.5, 9.526, 0.0], [0.0, 0.0, 22.341]], "sites_fractional": [["Mo", 0.211, 0.6746, 0.0669], ["S", 0.8756, 0.3398, 0.9973], ["S", 0.8747, 0.3396, 0.1364], ["Mo", 0.3751, 0.0062, 0.0671], ["S", 0.0428, 0.6753, 0.998], ["S", 0.0454, 0.6756, 0.1357], ["Mo", 0.2106, 0.1737, 0.0687], ["S", 0.877, 0.8419, 0.0012], ["S", 0.8767, 0.8404, 0.1385], ["Mo", 0.3761, 0.5067, 0.0686], ["S", 0.0437, 0.174, 0.0], ["S", 0.0426, 0.175, 0.1378], ["Mo", 0.5416, 0.8397, 0.0686], ["S", 0.2107, 0.5063, 0.9981], ["S", 0.2087, 0.5082, 0.1373], ["Mo", 0.5409, 0.339, 0.0676], ["S", 0.2089, 0.0078, 0.9982], ["S", 0.2116, 0.008, 0.1379], ["Mo", 0.7075, 0.6742, 0.0691], ["S", 0.3756, 0.3403, 0.9985], ["S", 0.3769, 0.3407, 0.1384], ["Mo", 0.8754, 0.0076, 0.0697], ["S", 0.5415, 0.6731, 0.999], ["S", 0.5412, 0.6741, 0.1385], ["Mo", 0.7081, 0.1727, 0.0671], ["S", 0.3775, 0.8409, 0.9976], ["S", 0.3754, 0.8406, 0.1374], ["Mo", 0.8766, 0.5072, 0.0669], ["S", 0.5417, 0.1739, 0.9975], ["S", 0.5416, 0.1719, 0.136], ["Mo", 0.0452, 0.8426, 0.0684], ["S", 0.7086, 0.5088, 0.9983], ["S", 0.7093, 0.5057, 0.137], ["Mo", 0.0426, 0.3409, 0.0677], ["S", 0.7094, 0.0048, 0.9994], ["S", 0.7074, 0.008, 0.1386], ["O", 0.7306, 0.3191, 0.7434], ["O", 0.0521, 0.3882, 0.7896], ["O", 0.4676, 0.0861, 0.3769], ["Lu", 0.9954, 0.1299, 0.3166], ["Lu", 0.95, 0.1471, 0.5836], ["O", 0.458, 0.6228, 0.3855], ["O", 0.9652, 0.5199, 0.6841], ["Lu", 0.6842, 0.16, 0.3214], ["O", 0.4896, 0.7, 0.7045], ["Lu", 0.4163, 0.3297, 0.8071], ["O", 0.4758, 0.7207, 0.827], ["Lu", 0.3427, 0.4486, 0.3211], ["O", 0.2435, 0.3231, 0.8614], ["O", 0.1324, 0.0508, 0.2901], ["O", 0.8435, 0.6536, 0.3325], ["O", 0.9001, 0.0409, 0.8806], ["Al", 0.3552, 0.6543, 0.4353], ["Lu", 0.5741, 0.6027, 0.4694], ["Lu", 0.35, 0.1151, 0.3025], ["Lu", 0.7515, 0.4865, 0.6925], ["O", 0.1148, 0.3265, 0.3743], ["O", 0.353, 0.4162, 0.6213], ["Lu", 0.7387, 0.9967, 0.4625], ["O", 0.3156, 0.1416, 0.6212], ["Lu", 0.1433, 0.9592, 0.5813], ["O", 0.172, 0.6366, 0.8674], ["O", 0.2715, 0.6338, 0.6077], ["O", 0.357, 0.2711, 0.37], ["O", 0.3022, 0.3996, 0.7505], ["O", 0.4807, 0.1918, 0.5063], ["Lu", 0.645, 0.1711, 0.5605], ["O", 0.1906, 0.5289, 0.4599], ["Al", 0.8228, 0.5295, 0.3942], ["Lu", 0.3628, 0.8031, 0.3186], ["O", 0.7295, 0.8038, 0.429], ["Lu", 0.6914, 0.4494, 0.2693], ["O", 0.9849, 0.5149, 0.3887], ["O", 0.2551, 0.8898, 0.2817], ["O", 0.2591, 0.592, 0.3001], ["O", 0.9076, 0.6791, 0.7731], ["Lu", 0.715, 0.2577, 0.8332], ["O", 0.8218, 0.1784, 0.5204], ["O", 0.6458, 0.8658, 0.6066], ["Lu", 0.9656, 0.882, 0.4537], ["O", 0.7234, 0.3665, 0.3501], ["O", 0.9578, 0.7404, 0.5762], ["O", 0.1784, 0.0404, 0.4918], ["Lu", 0.6801, 0.7053, 0.3407], ["O", 0.7572, 0.6869, 0.6733], ["Lu", 0.0392, 0.4373, 0.3069], ["O", 0.1649, 0.3212, 0.2627], ["O", 0.3716, 0.183, 0.7414], ["Lu", 0.0955, 0.6649, 0.6143], ["Lu", 0.4474, 0.8282, 0.5698], ["Lu", 0.6965, 0.9122, 0.8375], ["O", 0.4851, 0.9406, 0.7449], ["Lu", 0.9527, 0.3379, 0.4539], ["O", 0.441, 0.6778, 0.5049], ["O", 0.7938, 0.1605, 0.6397], ["O", 0.0094, 0.523, 0.5375], ["Lu", 0.7851, 0.7907, 0.5893], ["Lu", 0.6612, 0.9763, 0.6876], ["O", 0.6715, 0.3694, 0.607], ["Lu", 0.0399, 0.1932, 0.8185], ["Lu", 0.7459, 0.5634, 0.8431], ["O", 0.8711, 0.4685, 0.8548], ["O", 0.8409, 0.8907, 0.2896], ["Al", 0.6326, 0.6798, 0.7266], ["O", 0.6447, 0.5164, 0.4058], ["O", 0.5863, 0.345, 0.8563], ["O", 0.812, 0.1236, 0.7774], ["Lu", 0.9593, 0.8691, 0.7202], ["Lu", 0.3719, 0.0219, 0.6929], ["O", 0.606, 0.5263, 0.7647], ["Lu", 0.5511, 0.2961, 0.4191], ["O", 0.6552, 0.5835, 0.5504], ["O", 0.6147, 0.045, 0.8721], ["Lu", 0.2759, 0.5169, 0.6835], ["Lu", 0.4632, 0.3357, 0.572], ["O", 0.2404, 0.8324, 0.5366], ["O", 0.9927, 0.9935, 0.6354], ["O", 0.584, 0.9228, 0.2981], ["Lu", 0.3503, 0.9846, 0.4605], ["O", 0.7558, 0.3709, 0.4678], ["O", 0.5521, 0.2306, 0.2629], ["Lu", 0.1914, 0.2219, 0.4405], ["Lu", 0.8158, 0.5245, 0.5352], ["O", 0.2446, 0.6458, 0.7524], ["O", 0.0849, 0.309, 0.6557], ["Al", 0.4213, 0.7666, 0.7618], ["O", 0.3282, 0.7899, 0.4135], ["O", 0.0761, 0.0754, 0.7556], ["O", 0.8792, 0.2269, 0.2806], ["O", 0.5516, 0.5316, 0.2821], ["O", 0.159, 0.8625, 0.6713], ["O", 0.7342, 0.7428, 0.8764], ["O", 0.1262, 0.8563, 0.4004], ["O", 0.8003, 0.1532, 0.3982], ["O", 0.9261, 0.5255, 0.255], ["O", 0.5449, 0.9796, 0.499], ["O", 0.092, 0.2751, 0.5133], ["Lu", 0.2684, 0.5194, 0.8337], ["O", 0.9979, 0.0509, 0.4031], ["Lu", 0.0314, 0.5806, 0.7898], ["O", 0.8977, 0.6555, 0.4568], ["Lu", 0.0505, 0.8382, 0.3104], ["O", 0.3855, 0.3956, 0.4932], ["Lu", 0.2575, 0.4714, 0.5434], ["Lu", 0.9086, 0.2985, 0.7104], ["O", 0.5059, 0.0125, 0.6264], ["O", 0.8812, 0.9584, 0.5241], ["O", 0.747, 0.8563, 0.75], ["Lu", 0.106, 0.674, 0.4571], ["Lu", 0.2199, 0.2165, 0.6873], ["H", 0.6279, 0.918, 0.2616], ["H", 0.838, 0.8853, 0.2464], ["H", 0.1643, 0.3063, 0.2204], ["H", 0.9566, 0.5399, 0.2139], ["H", 0.9293, 0.0179, 0.9173], ["H", 0.1217, 0.6198, 0.9045], ["H", 0.5324, 0.0054, 0.897], ["H", 0.7861, 0.7796, 0.9131]]}, "structure_after_r2scan": {"lattice_angstrom": [[11.0, 0.0, 0.0], [-5.5, 9.526, 0.0], [0.0, 0.0, 22.341]], "sites_fractional": [["Mo", 0.2443, 0.6871, 0.0683], ["S", 0.9099, 0.3545, 0.9975], ["S", 0.9103, 0.3544, 0.1381], ["Mo", 0.4104, 0.0208, 0.0687], ["S", 0.0772, 0.6892, 0.9992], ["S", 0.0794, 0.6885, 0.1374], ["Mo", 0.2439, 0.1874, 0.0688], ["S", 0.9096, 0.8529, 0.0004], ["S", 0.9102, 0.8537, 0.1396], ["Mo", 0.4098, 0.5201, 0.0692], ["S", 0.077, 0.1871, 0.9993], ["S", 0.0742, 0.1874, 0.1371], ["Mo", 0.5761, 0.8535, 0.0697], ["S", 0.2453, 0.521, 0.9981], ["S", 0.2425, 0.5199, 0.1387], ["Mo", 0.5756, 0.3523, 0.0686], ["S", 0.2436, 0.0211, 0.9988], ["S", 0.245, 0.0224, 0.1396], ["Mo", 0.7418, 0.6869, 0.0698], ["S", 0.41, 0.3537, 0.9986], ["S", 0.4105, 0.3534, 0.1391], ["Mo", 0.9084, 0.0196, 0.0695], ["S", 0.5759, 0.6871, 0.9998], ["S", 0.5753, 0.6869, 0.1399], ["Mo", 0.7434, 0.1875, 0.0681], ["S", 0.4107, 0.8538, 0.9989], ["S", 0.4093, 0.8535, 0.1392], ["Mo", 0.9102, 0.5207, 0.0681], ["S", 0.5763, 0.1874, 0.9983], ["S", 0.5776, 0.1862, 0.138], ["Mo", 0.0779, 0.8556, 0.0694], ["S", 0.7421, 0.5213, 0.9988], ["S", 0.7422, 0.5185, 0.1387], ["Mo", 0.0765, 0.355, 0.0678], ["S", 0.7417, 0.0189, 0.9998], ["S", 0.7427, 0.0217, 0.1397], ["O", 0.7176, 0.3153, 0.7448], ["O", 0.042, 0.383, 0.7891], ["O", 0.4597, 0.0892, 0.3749], ["Lu", 0.9951, 0.1194, 0.3098], ["Lu", 0.9357, 0.1431, 0.5835], ["O", 0.4435, 0.6267, 0.3815], ["O", 0.9531, 0.5137, 0.6858], ["Lu", 0.677, 0.161, 0.3215], ["O", 0.4763, 0.6933, 0.7059], ["Lu", 0.4048, 0.3228, 0.8061], ["O", 0.4674, 0.719, 0.8288], ["Lu", 0.335, 0.4407, 0.3199], ["O", 0.2332, 0.3173, 0.8627], ["O", 0.0933, 0.9944, 0.2874], ["O", 0.8306, 0.6584, 0.3344], ["O", 0.8937, 0.0367, 0.8818], ["Al", 0.3395, 0.6492, 0.4344], ["Lu", 0.5631, 0.6029, 0.4683], ["Lu", 0.3299, 0.1074, 0.3008], ["Lu", 0.7389, 0.4811, 0.6928], ["O", 0.1152, 0.3278, 0.3654], ["O", 0.3364, 0.4085, 0.6206], ["Lu", 0.7254, 0.9984, 0.4612], ["O", 0.305, 0.1346, 0.6206], ["Lu", 0.1317, 0.956, 0.578], ["O", 0.1536, 0.618, 0.8712], ["O", 0.2584, 0.6291, 0.6079], ["O", 0.3409, 0.262, 0.3708], ["O", 0.2883, 0.3915, 0.7507], ["O", 0.4715, 0.1907, 0.5051], ["Lu", 0.6258, 0.1627, 0.5638], ["O", 0.1745, 0.5237, 0.4581], ["Al", 0.8071, 0.5291, 0.3967], ["Lu", 0.3645, 0.7853, 0.3169], ["O", 0.7151, 0.805, 0.427], ["Lu", 0.681, 0.452, 0.269], ["O", 0.9744, 0.5224, 0.3889], ["O", 0.2659, 0.8835, 0.282], ["O", 0.2423, 0.5737, 0.2911], ["O", 0.8958, 0.673, 0.773], ["Lu", 0.7055, 0.2535, 0.8339], ["O", 0.8036, 0.1769, 0.5221], ["O", 0.6311, 0.8581, 0.6069], ["Lu", 0.9524, 0.884, 0.4484], ["O", 0.7169, 0.3696, 0.3472], ["O", 0.9453, 0.7346, 0.5788], ["O", 0.1649, 0.0404, 0.4895], ["Lu", 0.6694, 0.7113, 0.3383], ["O", 0.7456, 0.6831, 0.6733], ["Lu", 0.0256, 0.4363, 0.3127], ["O", 0.2076, 0.2695, 0.2603], ["O", 0.3571, 0.175, 0.7414], ["Lu", 0.0818, 0.6598, 0.616], ["Lu", 0.4333, 0.8219, 0.5691], ["Lu", 0.6888, 0.9099, 0.837], ["O", 0.4739, 0.9366, 0.7472], ["Lu", 0.9337, 0.341, 0.4584], ["O", 0.425, 0.6724, 0.5035], ["O", 0.778, 0.1537, 0.6409], ["O", 0.9945, 0.5178, 0.5381], ["Lu", 0.7727, 0.7867, 0.5881], ["Lu", 0.646, 0.9676, 0.6875], ["O", 0.6569, 0.3653, 0.6069], ["Lu", 0.0291, 0.1872, 0.8174], ["Lu", 0.7358, 0.5599, 0.8421], ["O", 0.8613, 0.4645, 0.8558], ["O", 0.8029, 0.8987, 0.2803], ["Al", 0.6215, 0.6759, 0.7265], ["O", 0.6268, 0.5141, 0.4028], ["O", 0.5758, 0.3406, 0.8569], ["O", 0.8016, 0.1202, 0.7803], ["Lu", 0.9509, 0.8629, 0.7182], ["Lu", 0.356, 0.0132, 0.693], ["O", 0.5943, 0.522, 0.7649], ["Lu", 0.5373, 0.2938, 0.4175], ["O", 0.6406, 0.5808, 0.5496], ["O", 0.6104, 0.0426, 0.8775], ["Lu", 0.2619, 0.5106, 0.6838], ["Lu", 0.4495, 0.332, 0.5705], ["O", 0.2287, 0.8307, 0.5363], ["O", 0.9842, 0.9924, 0.6346], ["O", 0.5837, 0.9262, 0.3031], ["Lu", 0.3397, 0.9823, 0.4578], ["O", 0.7483, 0.3833, 0.4634], ["O", 0.5351, 0.2328, 0.2605], ["Lu", 0.1772, 0.2227, 0.4392], ["Lu", 0.8023, 0.5232, 0.5363], ["O", 0.2343, 0.6425, 0.7541], ["O", 0.0703, 0.3024, 0.6565], ["Al", 0.4108, 0.7622, 0.7633], ["O", 0.3145, 0.7845, 0.4107], ["O", 0.0623, 0.0673, 0.7553], ["O", 0.8802, 0.2311, 0.2796], ["O", 0.5453, 0.5348, 0.2797], ["O", 0.1434, 0.8557, 0.6732], ["O", 0.736, 0.7455, 0.8772], ["O", 0.1198, 0.8532, 0.4025], ["O", 0.7873, 0.1629, 0.4001], ["O", 0.938, 0.5576, 0.2588], ["O", 0.5299, 0.9746, 0.4985], ["O", 0.0748, 0.2733, 0.5127], ["Lu", 0.258, 0.5124, 0.8334], ["O", 0.9854, 0.0556, 0.3991], ["Lu", 0.0216, 0.5757, 0.7891], ["O", 0.8842, 0.6589, 0.4581], ["Lu", 0.0528, 0.7976, 0.3122], ["O", 0.3715, 0.3938, 0.492], ["Lu", 0.2439, 0.4675, 0.5427], ["Lu", 0.8956, 0.2924, 0.7108], ["O", 0.4906, 0.0022, 0.6276], ["O", 0.8693, 0.9561, 0.5226], ["O", 0.734, 0.8523, 0.75], ["Lu", 0.0947, 0.675, 0.4595], ["Lu", 0.2041, 0.2075, 0.6856], ["H", 0.6562, 0.9237, 0.279], ["H", 0.8592, 0.8802, 0.2526], ["H", 0.203, 0.2643, 0.2174], ["H", 0.975, 0.5708, 0.2186], ["H", 0.9159, 0.0463, 0.9241], ["H", 0.0785, 0.5754, 0.9001], ["H", 0.5181, 0.9964, 0.8949], ["H", 0.8242, 0.8047, 0.8973]]}, "definitions": "The barrier for holes is the channel's valence edge less the insulator's, and that for electrons is the insulator's conduction edge less the channel's. By our own rule, the glass's valence edge passes over one filled level for every 20 anions, which in oxides usually puts it 0.2 to 0.7 eV under the highest, and with nitrogen can put it further. Its conduction edge passes over up to as many empty levels that are spread over fewer than ten atoms.", "run_times": ["r²SCAN and HSE06 on the channel in our DFT code, 2 runs (3 to 12 atoms): 8 to 30 s each on 16 vCPUs (AMD EPYC, Intel Xeon).", "melt, quench and vibrations of the glass with PET-MAD, 6 runs (100 atoms): 1,459 to 2,030 s each on 4 vCPUs (AMD EPYC, Intel Xeon).", "r²SCAN relaxation of the glass in our DFT code, 6 runs (100 atoms): 178 to 624 s each on 16 vCPUs (AMD EPYC, Intel Xeon).", "levels of the glass in our DFT code, once with HSE06 and twice with dielectric-dependent PBE0, 6 runs (100 atoms): 453 to 827 s each on 16 vCPUs (AMD EPYC, Intel Xeon).", "melt and quench of the film with PET-MAD, 16 runs (122 atoms): 729 to 2,105 s each on 4 vCPUs (AMD EPYC, Intel Xeon).", "relaxation of the sheet on the film with PET-MAD and D3, 16 runs (158 atoms): 280 to 616 s each on 4 vCPUs (AMD EPYC, Intel Xeon).", "r²SCAN+rVV10 relaxation of the stack in our DFT code, 16 runs (158 atoms): 95 to 241 s each on 16 vCPUs (AMD EPYC, Intel Xeon)."]}